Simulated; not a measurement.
{"title": "A matched pair for the selective deposition of HfO₂: HfCp(NMe₂)₃, with PhNMe₂ as the inhibitor, on W(110) and on SiO₂", "precursor": "HfCp(NMe₂)₃ [(cyclopentadienyl)tris(dimethylamido)hafnium]", "inhibitor": "PhNMe₂ [N,N-dimethylaniline]", "co-reactant": "H₂O [water]", "series": ["Selective deposition: HfCp(NMe₂)₃ [(cyclopentadienyl)tris(dimethylamido)hafnium], after each inhibitor, on two surfaces. The first is bare W(110), and the second is amorphous SiO₂ with 4.1 OH per nm²"], "method": "Plane-wave PAW DFT, on periodic slabs. Learned potentials quenched any glass and proposed the poses and paths, and r²SCAN+rVV10 refined the lowest, so it gives the structures, bond lengths and charges. The other functionals' energies are single points on those structures, with hybrids only where the slab has a gap. A lower pose or path may exist, and only a few sorts of first reaction were searched. On a layer those were up to three sorts at what is left of the surface, and one attack on the inhibitor.", "known_errors": "Such calculations failed our test of whether they predict a measured selectivity. A kinetic rule, which we fixed beforehand, turned their energies into a call of growth on one surface, on the other, or with no selectivity. It was right for 22 of 50 published cases (44%), where always saying “no selectivity” is right for 25. Of the 25 selective cases it got 6 and had 3 backwards, and it called 9 of the other 25 selective. Where all the functionals agreed it was right for 19 of 38. On 24 further cases it got 11, as does that same guess. This tests the slabs, the energies and that rule together, and says nothing of any one energy's accuracy. The simpler comparisons of rates that are given here weren't tested themselves, and neither they nor the methods' agreement should be read as a forecast of whether or where a film grows. Each surface is one small, ideal patch, which is taken to stay as it is. A rate is that of the most reactive site that was found, however scarce, so a face with few such sites can seem as reactive as one with many. Steps, grain boundaries, dirt, later reactions, the precursor's decomposition in the gas and the growth of nuclei are left out, so a ratio of first steps' rates isn't a film's selectivity. This method's transition states missed our check against measurements: r²SCAN+rVV10 put 18 of 19, mostly of small molecules on silicon and metals, lower against the gas than experiments do, and was off by 0.38 eV on average (76% of their mean size, or 3.7 decades in a rate at 250 °C), and rev-vdW-DF2 by 0.30 eV (59%). A second check judged r²SCAN+rVV10's mean errors by pass marks that we fixed beforehand. Its measurements are mostly of small molecules, and its desorptions mostly of weakly bound ones, near 200 K. The 55 free-energy barriers to desorption from metals were 22% off, mostly too high, which passes, but is no better than guessing one value for all (rev-vdW-DF2 was 30% off, mostly too low, and misses). Without Au and Ag r²SCAN+rVV10's error is 32%, which would miss. The 31 on bare oxides and graphite were 18% off, which passes (rev-vdW-DF2 was 29% off, and misses). The 20 prefactors of desorption were 1.5 decades off, mostly too high, which only just passes, but is no better than guessing one value for all. The 16 free-energy barriers to a first reaction on metals were 26% off, mostly too low, which misses (rev-vdW-DF2 was 26% off, mostly too low, and misses). The 14 free-energy barriers to a layer's decomposition on metals were 51% off, mostly too high, which misses, and is no better than guessing one value for all (rev-vdW-DF2 was 50% off, and misses). The worst was four times too high, in a perfect layer that left its fragments no free site, and 3 more layers gave no value. The 10 chances that a precursor reacts at a collision were 4.2 decades off, too high in 8, which misses, and is no better than guessing one value for all (rev-vdW-DF2 was 4.0 decades off, too high in 8, and misses). About half of those references are our estimates from the dose that saturates a face, whereas the calculation is for its best site. The 12 chances that H₂ or CH₄ reacts at a collision with a metal were 1.6 decades off, too high in 12, which passes (rev-vdW-DF2 was 1.0 decades off, too high in 10, and passes). The 43 full layers' densities were 27% off, which misses. On metals the outcome was right for 42 of 43 molecules that react on heating, and 18 of 27 that leave whole, which misses. Another 5 of its slowest cases hadn't ended. No rate was checked for a precursor of Mo, Ru or Hf, on a native oxide, or for any precursor on a layer. The SiO₂ slab isn't in its lowest form. The values here count from the slab as it was prepared, unless they say otherwise.", "definitions": "Energies are electronic ones, in eV, with no zero-point term. A binding energy, a top and a reaction energy count from the surface and the molecule apart, and are negative where they lie lower. A reaction's top is its highest saddle, or what stands in for one, and its products may lie higher still. Its barrier is that top above the whole molecule's bound state, as it's given. No barrier was searched between that state and the gas or a path's start, so the desorption barrier is taken as the binding's size. A reaction's values are those of the site where its path was followed, and its product may lie lower at another. A table of the fastest reaction's rates takes each method's own fastest at each temperature. But on a layer each reaction's way in from the gas was followed too, and gives the top where it's the harder step. A layer's loss counts from the intact layer, with any co-reactant apart. It's that of one of the better-held molecules, so a weaker one may go sooner, and the last ones later. A method that has no value for it is given r²SCAN+rVV10's in the fates. Those and the uptakes are a freshly dosed layer's, before any co-reactant. A star marks what is bound to the surface, and ·H a molecule or ligand that has taken up a hydrogen.", "rates": {"about": "Rates are by transition-state theory, from each named method's energies on r²SCAN+rVV10's structures, with a value for each temperature. The spread is the range of the methods' logarithms. rev-vdW-DF2 and optB88-vdW are close kin, so their agreement shows little. Gases are ideal, with their translation, rigid rotation, symmetry number and spin. Calculated vibrations are r²SCAN+rVV10's harmonic ones, of the whole molecule and of the surface's light atoms that it engages. A small imaginary one counts as real, and any under 50 cm⁻¹ is raised to that. Estimated vibrations come from a rule of ours, which turns a gas's rigid motions into soft vibrations and is fitted to calculated ones, so their prefactors are only typical ones. On 919 calculated states, most of them outside that fit, it misses the free energy's thermal part by 12% on average (about 13-fold in a rate at 280 °C), and by far more with bulky ligands, so it's shifted to match a like calculated state where there is one. For a bulky precursor that is bonded or reacting on an insulator's layer, that shift instead comes from fits of ours to how tightly its structure is held, made on about 4,000 calculated states. With each face left out in turn, they miss those states' thermal part by 5% on average (about threefold in a rate at 250 °C). They're less sure in the most crowded states, and at a top that is no saddle. On a conductor's layer the same fits are used, and are less sure, since they were made on insulators. They're corrected there by half of their mean miss on the clean face, for that precursor or else for others. Every site is taken to cover 0.2 nm², to match the calculated one, to ignore its neighbours and to trap each molecule that strikes it while it's empty. Desorption follows from that by detailed balance. “At once” marks a constant over kT/h, about 10¹³ s⁻¹, where this theory fails and no spread is given. A reaction's rate is how fast an unreacted site is converted for good, if that were its only reaction. A product can fall back until its by-product leaves, or until a further step uses it up, which is assumed to take a second. Only the time that a site spends unreacted is counted, so a rate can exceed that step's. A layer's group that leaves as a molecule counts as lost only once it's in the gas. An H atom that splits off an arriving molecule on a metal is assumed not to return. The rate includes the wait for a molecule, so it can't exceed the collisions, and methods that all reach that limit may still differ on the barrier. Tunnelling, other conformers and a weakly bound molecule's free gliding are left out, so the spread isn't the whole error. These are single steps on an ideal face, and not rates of growth.", "celsius": [150, 250, 350], "pressures_Pa": {"precursor": 10, "inhibitor": 100, "co-reactant": 100}}, "surfaces": {"W(110)": {"is": "bare W(110)", "work_function_eV": {"r²SCAN+rVV10": 4.99}}, "SiO₂": {"is": "amorphous SiO₂ with 4.1 OH per nm²", "note": "This is one patch of 1.5 nm² of one glass, whose sites differ from each other and from other patches'. It has strained small rings, and hollows about 5 Å deep.", "slab's_band_edges_from_the_vacuum_eV": {"r²SCAN+rVV10": {"highest_filled": -8.15, "lowest_empty": -1.93}, "HSE06-D3(BJ)": {"highest_filled": -9.09, "lowest_empty": -1.75}}}}, "precursor_on_the_clean_surfaces": {"W(110)": {"cell": "1.13 nm², 64 atoms before the gas, 3×3 k-points and 510 eV", "doubts": ["Some of these results are doubtful; see the notes after them."], "whole_molecule": {"shortest_distances_Å": {"its Hf to the face's W": 2.91, "its C to the face's W": 2.22, "its N to the face's W": 2.3}, "its_most_stretched_bond": "Hf–C, by 90%", "bader_charge_of_the_bound_molecule_e": -1.34, "binding_energy_eV": {"r²SCAN+rVV10": -4.46, "rev-vdW-DF2": -3.85, "optB88-vdW": -3.6, "spread": "0.86 eV (19%)"}, "vibrations": "calculated", "desorption": {"log10_prefactor_per_second_at_250_C": 22.3, "log10_rate_constant_per_second": {"r²SCAN+rVV10": [-31.5, -21.2, -14.2], "rev-vdW-DF2": [-24.2, -15.3, -9.3], "optB88-vdW": [-21.2, -12.9, -7.2], "spread": [10.3, 8.3, 7.0]}}}, "fastest_reaction_by_r²SCAN+rVV10_at_250_C": {"equation": "HfCp(NMe₂)₃ → C₁₁H₂₂HfN₃* + H*, by C–H scission", "doubts": ["Its top is the highest structure on the lowest way through all that DFT's search calculated, and may be no true saddle.", "Some of these results are doubtful; see the notes after them."], "sort": "scission of one of its C–H bonds", "lengths_at_its_top_Å": {"C–H, parting": 1.48}, "bader_charge_of_the_gas's_atoms_at_its_end_e": -2.16, "barrier_eV": {"r²SCAN+rVV10": 0.51, "rev-vdW-DF2": 0.52, "optB88-vdW": 0.62, "spread": "0.11 eV (22%)"}, "vibrations": "calculated", "log10_prefactor_per_second_at_250_C": 12.9, "notes_on_the_results": {"doubts": ["An approximate top stands in for its transition state, so its rate is rough.", "On its path the molecule comes near its periodic image, so the values include that contact."]}}, "log10_rate_of_the_fastest_reaction_per_site_per_second": {"r²SCAN+rVV10": [4.1, 4.1, 4.0], "rev-vdW-DF2": [4.1, 4.1, 4.0], "optB88-vdW": [4.1, 4.1, 4.0], "spread": [0.0, 0.0, 0.0]}, "other_reactions": [{"equation": "HfCp(NMe₂)₃ → Hf(C₅H₅)(NMe₂)₂* + NMe₂*", "doubts": ["Some of these results are doubtful; see the notes after them."], "notes_on_the_results": {"doubts": ["On its path the molecule comes near its periodic image, so the values include that contact.", "Its reaction energy is that of a lower form of the product, to which no way was calculated."]}}, {"equation": "HfCp(NMe₂)₃ → Hf(NMe₂)₃* + C₅H₅*", "no_result": "DFT followed it, but its top, its product or its rate was unsound, so its values are left out. As calculated it wasn't clearly faster than those that are given, though it might be."}], "notes_on_the_results": {"doubts": ["The bound molecule comes within 2.2 Å of its periodic image, so its energy includes that contact.", "The bound molecule has a bond far longer than in the gas (Hf–C, by 90%), so it's only loosely called whole. Its binding, and the barriers that count from it, are those of a molecule that has already opened or partly come apart."]}}, "SiO₂": {"cell": "1.45 nm², 101 atoms before the gas, 1×1 k-points and 540 eV", "doubts": ["Some of these results are doubtful; see the notes after them."], "whole_molecule": {"shortest_distances_Å": {"its N to the face's H": 1.6}, "its_most_stretched_bond": "Hf–N, by 5%", "bader_charge_of_the_bound_molecule_e": 0.15, "binding_energy_eV": {"r²SCAN+rVV10": -1.3, "rev-vdW-DF2": -1.15, "optB88-vdW": -1.51, "HSE06-D3(BJ)": -1.37, "ωB97M-V": -1.32, "spread": "0.36 eV (28%)"}, "vibrations": "calculated", "desorption": {"log10_prefactor_per_second_at_250_C": 20.6, "log10_rate_constant_per_second": {"r²SCAN+rVV10": [6.2, 9.0, 10.9], "rev-vdW-DF2": [8.0, 10.4, 12.0], "optB88-vdW": [3.7, 6.9, 9.1], "HSE06-D3(BJ)": [5.4, 8.3, 10.3], "ωB97M-V": [6.0, 8.8, 10.7], "spread": [4.3, 3.5, 2.9]}}}, "fastest_reaction_by_r²SCAN+rVV10_at_250_C": {"equation": "O–H* + HfCp(NMe₂)₃ → O–Hf(C₅H₅)(NMe₂)₂* + HNMe₂", "sort": "exchange of its NMe₂ with the face's O–H", "lengths_at_its_top_Å": {"O–H, parting": 1.85, "H–N, forming": 1.02, "Hf–O, forming": 2.92}, "barrier_eV": "Its top lies below the bound state that is given.", "reaction_energy_with_the_by_product_in_the_gas_eV": {"r²SCAN+rVV10": -1.74, "rev-vdW-DF2": -1.66, "optB88-vdW": -1.95, "HSE06-D3(BJ)": -1.9, "ωB97M-V": -1.85, "spread": "0.29 eV (17%)"}, "desorption_barrier_of_the_by_product_eV": {"r²SCAN+rVV10": 0.58, "rev-vdW-DF2": 0.46, "optB88-vdW": 0.57, "HSE06-D3(BJ)": 0.44, "ωB97M-V": 0.62, "spread": "0.18 eV (31%)"}, "vibrations": "calculated"}, "log10_rate_of_the_fastest_reaction_per_site_per_second": {"r²SCAN+rVV10": [4.1, 4.1, 4.0], "rev-vdW-DF2": [4.1, 4.1, 4.0], "optB88-vdW": [4.1, 4.1, 4.0], "HSE06-D3(BJ)": [4.1, 4.1, 4.0], "ωB97M-V": [4.1, 4.1, 4.0], "spread": [0.0, 0.0, 0.0]}, "other_reactions": [{"equation": "O–H* + HfCp(NMe₂)₃ → O–Hf(NMe₂)₃* + CpH", "doubts": ["Some of these results are doubtful; see the notes after them."], "r²SCAN+rVV10": {"reaction_energy_with_the_by_product_in_the_gas_eV": -0.67}, "notes_on_the_results": {"doubts": ["Another proposed path, which might be lower, came to nothing in DFT."]}}], "notes_on_the_results": {"doubts": ["One of its paths starts from a minimum at about -1.8 eV in r²SCAN+rVV10, which lies below the bound molecule but wasn't counted as whole. A molecule that settles there is held more firmly, and may face higher barriers, than is given."]}}}, "inhibitor_on_the_clean_surfaces": {"W(110)": {"cell": "1.13 nm², 64 atoms before the gas, 3×3 k-points and 510 eV", "whole_molecule": {"shortest_distances_Å": {"its C to the face's W": 2.19, "its N to the face's W": 2.33}, "its_most_stretched_bond": "N–C, by 6%", "bader_charge_of_the_bound_molecule_e": -1.16, "binding_energy_eV": {"r²SCAN+rVV10": -3.79, "rev-vdW-DF2": -3.26, "optB88-vdW": -2.99, "spread": "0.80 eV (21%)"}, "vibrations": "calculated", "desorption": {"log10_prefactor_per_second_at_250_C": 20.5, "log10_rate_constant_per_second": {"r²SCAN+rVV10": [-25.0, -16.2, -10.4], "rev-vdW-DF2": [-18.7, -11.2, -6.1], "optB88-vdW": [-15.5, -8.6, -3.9], "spread": [9.5, 7.6, 6.5]}}}, "fastest_reaction_by_r²SCAN+rVV10_at_250_C": {"equation": "PhNMe₂ → C₈H₁₀N* + H*, by C–H scission", "sort": "scission of one of its C–H bonds", "lengths_at_its_top_Å": {"C–H, parting": 1.44}, "bader_charge_of_the_gas's_atoms_at_its_end_e": -2.11, "barrier_eV": {"r²SCAN+rVV10": 0.83, "rev-vdW-DF2": 0.8, "optB88-vdW": 0.9, "spread": "0.10 eV (12%)"}, "top_eV": {"r²SCAN+rVV10": -2.96, "rev-vdW-DF2": -2.46, "optB88-vdW": -2.09, "spread": "0.87 eV (29%)"}, "reaction_energy_eV": {"r²SCAN+rVV10": -4.55, "rev-vdW-DF2": -3.88, "optB88-vdW": -3.47, "spread": "1.08 eV (24%)"}, "vibrations": "calculated", "log10_prefactor_per_second_at_250_C": 13.0}, "log10_rate_of_the_fastest_reaction_per_site_per_second": {"r²SCAN+rVV10": [4.8, 5.3, 5.3], "rev-vdW-DF2": [5.0, 5.3, 5.3], "optB88-vdW": [4.0, 5.2, 5.3], "spread": [1.0, 0.1, 0.0]}}}, "inhibitor_layers": {"W(110)": {"form": "a layer of C₈H₁₀N from PhNMe₂, held by C–W and N–W bonds (PhNMe₂ → C₈H₁₀N* + ½ H₂)", "doubts": ["Some of these results are doubtful; see the notes after them."], "molecules_in_the_cell": 3, "molecules_per_nm2": 2.0, "height_Å": 4.3, "bonds_to_the_face": {"C–W": {"for_each_molecule": 11.3, "mean_Å": 2.4}, "N–W": {"for_each_molecule": 1.0, "mean_Å": 2.2}}, "share_of_the_face_hidden_from_above": 0.94, "widest_opening_from_above_Å": 1.7, "widest_opening_with_one_missing_Å": 6.1, "energy_of_adding_the_first_eV": {"r²SCAN+rVV10": -3.49, "rev-vdW-DF2": -3.0, "optB88-vdW": -2.69, "spread": "0.80 eV (23%)"}, "loss_by_H₂O": {"equation": "C₈H₁₀N* + H₂O → PhNMe₂ + OH*", "doubts": ["Some of these results are doubtful; see the notes after them."], "top_eV": {"r²SCAN+rVV10": 1.07, "rev-vdW-DF2": 1.13, "optB88-vdW": 1.08, "spread": "0.06 eV (6%)"}, "reaction_energy_with_the_by_product_in_the_gas_eV": {"r²SCAN+rVV10": 1.77, "rev-vdW-DF2": 1.44, "optB88-vdW": 1.06, "spread": "0.71 eV (40%)"}, "vibrations": "calculated", "log10_rate_per_molecule_per_second": {"r²SCAN+rVV10": [-13.5, -9.2, -7.0], "rev-vdW-DF2": [-11.6, -9.1, -7.3], "optB88-vdW": [-11.0, -8.6, -6.9], "spread": [2.5, 0.6, 0.4]}, "notes_on_the_results": {"doubts": ["Another proposed path, which might be lower, came to nothing in DFT.", "A stretch of its way has no located saddle, and a higher one may lie there.", "The layer is crowded, in that its weakest molecule gains 0.9 eV less than a lone one in r²SCAN+rVV10. Any one molecule's loss can relieve that, so a fast loss may only thin the layer."]}}, "notes_on_the_results": {"doubts": ["The program warned of the cell with 4 molecules (density in vacuum)."]}}, "SiO₂": {"no_layer": "No layer was built, since by r²SCAN+rVV10 the whole molecule leaves within a second even at 100 °C, and no reaction that was found would leave a lasting product within an hour at 1 kPa and up to 400 °C."}}, "precursor_on_a_full_layer": {"W(110)": {"cell": "1.48 nm², with 141 atoms in the slab and its layer, 2×2 k-points and a cutoff of 510 eV", "not_searched": ["No attack on the inhibitor was searched, since none of the usual sorts suits it and this precursor.", "The clean face's reaction HfCp(NMe₂)₃ → Hf(NMe₂)₃* + C₅H₅* wasn't searched here."], "whole_molecule": {"shortest_distances_Å": {"its H to an inhibitor's H": 2.13}, "height_of_its_Hf_above_the_undisturbed_layer's_highest_heavy_atom_Å": 3.3, "bader_charge_of_the_bound_molecule_e": -0.01, "binding_energy_eV": {"r²SCAN+rVV10": -0.94, "rev-vdW-DF2": -0.81, "optB88-vdW": -1.1, "spread": "0.29 eV (31%)"}, "vibrations": "estimated", "desorption": {"log10_prefactor_per_second_at_250_C": 19.1, "log10_rate_constant_per_second": {"r²SCAN+rVV10": [9.3, 11.2, 12.4], "rev-vdW-DF2": [10.7, 12.4, "at once"], "optB88-vdW": [7.3, 9.6, 11.1], "spread": [3.4, 2.8, null]}}}, "fastest_reaction_by_r²SCAN+rVV10_at_250_C": {"equation": "HfCp(NMe₂)₃ → C₁₁H₂₂HfN₃* + H*, by C–H scission", "doubts": ["Some of these results are doubtful; see the notes after them."], "sort": "scission of one of its C–H bonds", "lengths_at_its_top_Å": {"C–H, parting": 1.9}, "barrier_eV": {"r²SCAN+rVV10": 1.73, "rev-vdW-DF2": 1.7, "optB88-vdW": 1.75, "spread": "0.05 eV (3%)"}, "top_eV": {"r²SCAN+rVV10": 0.8, "rev-vdW-DF2": 0.88, "optB88-vdW": 0.65, "spread": "0.23 eV (29%)"}, "reaction_energy_eV": {"r²SCAN+rVV10": -0.06, "rev-vdW-DF2": 0.14, "optB88-vdW": -0.1, "spread": "0.24 eV"}, "vibrations": "estimated", "log10_prefactor_per_second_at_250_C": 12.1, "notes_on_the_results": {"doubts": ["By r²SCAN+rVV10 at 250 °C its H could return within a second, so its rate holds only if that H is carried off.", "Its product has a HfC₁₁H₂₂N₃ with no bond to the face or the layer. Whether that would stay wasn't calculated."]}}, "log10_rate_of_the_fastest_reaction_per_site_per_second": {"r²SCAN+rVV10": [-11.2, -9.7, -8.6], "rev-vdW-DF2": [-12.2, -10.5, -9.3], "optB88-vdW": [-9.5, -8.3, -7.4], "spread": [2.7, 2.2, 1.9]}}}, "precursor_on_a_layer_with_one_molecule_missing": {"W(110)": {"cell": "1.48 nm², with 122 atoms in the slab and its layer, 2×2 k-points and a cutoff of 510 eV", "not_searched": ["No further reaction was searched, since in the learned potential the precursor reacts freely with the face itself."], "whole_molecule": {"shortest_distances_Å": {"its C to the face's W": 2.15}, "height_of_its_Hf_above_the_undisturbed_layer's_highest_heavy_atom_Å": 1.0, "bader_charge_of_the_bound_molecule_e": -1.19, "binding_energy_eV": {"r²SCAN+rVV10": -2.15, "rev-vdW-DF2": -1.78, "optB88-vdW": -1.76, "spread": "0.39 eV (18%)"}, "vibrations": "estimated", "desorption": {"log10_prefactor_per_second_at_250_C": 20.7, "log10_rate_constant_per_second": {"r²SCAN+rVV10": [-5.5, -0.5, 2.9], "rev-vdW-DF2": [-1.1, 3.1, 5.9], "optB88-vdW": [-0.8, 3.3, 6.1], "spread": [4.7, 3.8, 3.2]}}}, "fastest_reaction_by_r²SCAN+rVV10_at_250_C": {"equation": "HfCp(NMe₂)₃ → C₁₁H₂₂HfN₃* + H*, by C–H scission", "sort": "scission of one of its C–H bonds", "lengths_at_its_top_Å": {"C–H, parting": 1.51}, "barrier_eV": {"r²SCAN+rVV10": 0.62, "rev-vdW-DF2": 0.56, "optB88-vdW": 0.45, "spread": "0.17 eV (27%)"}, "top_eV": {"r²SCAN+rVV10": -1.53, "rev-vdW-DF2": -1.22, "optB88-vdW": -1.31, "spread": "0.31 eV (20%)"}, "reaction_energy_eV": {"r²SCAN+rVV10": -2.73, "rev-vdW-DF2": -2.33, "optB88-vdW": -2.46, "spread": "0.40 eV (15%)"}, "vibrations": "estimated", "log10_prefactor_per_second_at_250_C": 14.0}, "log10_rate_of_the_fastest_reaction_per_site_per_second": {"r²SCAN+rVV10": [4.1, 4.1, 4.0], "rev-vdW-DF2": [4.1, 4.1, 4.0], "optB88-vdW": [4.1, 4.1, 4.0], "spread": [0.0, 0.0, 0.0]}}}, "comparison": {"about": "These are calculated steps on ideal slabs, and no forecast of whether or where a film grows, even where the methods agree. A rule that we built on such steps called 22 of 50 published cases of selective deposition rightly (44%), where always saying “no selectivity” gets 25. What follows comes from the same states as the rates above. The precursor's uptake is how often an empty site gains it for at least a second. Where the bound molecule stays that long, every collision is assumed to count, less any that a calculated saddle before that state turns back. Otherwise it's the collisions times the chance of its likeliest reaction that leaves its central atom there. It has a range where a product can fall back or carry that atom off, or where the whole molecule, if it ignored its neighbours, would fill most sites but leaves within a second, as the further step that uses that state up takes a second or no time. Where r²SCAN+rVV10 has a by-product leave within that second, its calculated exit is the further step, and gives no range. By our own criterion the inhibitor stays where a lone molecule takes the layer's form within 100 s at 100 Pa, and then can't return to the gas within a second. A form that loses an H to a metal, or an acidic one to a bare metallic nitride's N or a metal's adsorbed O (whose hop to the metal is assumed), stays instead unless it's over 0.2 eV uphill in free energy, with that H adsorbed or gone as H₂ at 0.1 Pa, and always where we lack the H's energy. The layer is then taken to be complete, unless heat removes one of its molecules, or takes one over the top of a scission on a metal (other than a β hydrogen's), within a second, which may only thin it, and the precursor then has no rate. Nor has it where a form that wouldn't last crosses such a top, or loses one of two fragments other than H, sooner than it returns to the gas. Otherwise, where no form stays the surface is taken to be clean, though a few molecules may still break there, and where only another form does, whose layer wasn't calculated, the precursor has no rate. A layer is full by our own cut-off on what a further molecule gains, and a missing molecule's site is as it was before the inhibitor came. Further bonds, cross-links and reactions of a molecule's leftover ligands are left out, and only a few sorts of loss were searched. A form that has given off a by-product is assumed not to return, though on a hydroxylated oxide it might, by taking a neighbouring OH's proton.", "the_inhibitor's_fate": {"W(110)": {"note": "These leave out its decomposition, which has no calculated rate.", "r²SCAN+rVV10": ["stays unless it decomposes", "stays unless it decomposes", "stays unless it decomposes"], "rev-vdW-DF2": ["stays unless it decomposes", "stays unless it decomposes", "stays unless it decomposes"], "optB88-vdW": ["stays unless it decomposes", "stays unless it decomposes", "stays unless it decomposes"]}, "SiO₂": {"r²SCAN+rVV10": ["doesn't stay", "doesn't stay", "doesn't stay"], "rev-vdW-DF2": ["doesn't stay", "doesn't stay", "doesn't stay"], "optB88-vdW": ["doesn't stay", "doesn't stay", "doesn't stay"], "HSE06-D3(BJ)": ["doesn't stay", "doesn't stay", "doesn't stay"], "ωB97M-V": ["doesn't stay", "doesn't stay", "doesn't stay"]}}, "log10_of_the_precursor's_uptake_on_W(110)_over_that_on_SiO₂": {"without the inhibitor": {"r²SCAN+rVV10": [0.0, 0.0, 0.0], "rev-vdW-DF2": [0.0, 0.0, 0.0], "optB88-vdW": [0.0, 0.0, 0.0], "spread": [0.0, 0.0, 0.0]}}, "at_250_C": {"the inhibitor": "By r²SCAN+rVV10, on W(110) the inhibitor stays unless it decomposes, and on SiO₂ it doesn't stay. On W(110) no rate is given for the layer's loss by heat.", "without the inhibitor": "By r²SCAN+rVV10, on W(110) the precursor binds by 4.5 eV and stays, and is assumed to be taken up at every collision, which is an upper limit, as any barrier on its way in is left out. On W(110) its bound state already has a bond far longer than in the gas, and so is partly reacted. On SiO₂ the precursor is taken up by reacting (O–H* + HfCp(NMe₂)₃ → O–Hf(C₅H₅)(NMe₂)₂* + HNMe₂), at about 10^4 s⁻¹. Its calculated uptake is within tenfold on the two by all 3 methods. It's over 1 s⁻¹ on both by all 3 methods."}}, "run_times": {"about": "Measured hours of all the calculations that this pair draws on, most of which other records share. A card is a GPU.", "programs": ["dft", "dft", "PET-MAD-S 1.6.0", "dft-python", "simple-dftd3 1.7"], "r²SCAN+rVV10": {"core_hours": 1879.78, "card_hours": 0.39}, "rev-vdW-DF2": {"core_hours": 139.69}, "optB88-vdW": {"core_hours": 121.62}, "HSE06-D3(BJ)": {"core_hours": 2.48, "card_hours": 0.09}, "ωB97M-V": {"core_hours": 16.42, "card_hours": 0.18}, "searches, and other runs": {"core_hours": 329.74, "card_hours": 0.15}}}